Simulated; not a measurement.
{"formula": "C12H6O4S2", "space_group": "P2_1/c", "property": "orbital make-up of the electronic states", "method": {"name": "r²SCAN+rVV10, with Löwdin's projections of the states", "program": "our DFT code", "known_error": "In our tests on 61 crystals, our DFT code and VASP agreed within 0.05 eV on a centre and 1 point on a share nine times in ten, but another choice of orbitals often changes a share by 10 to 60% of itself, and typically moves a centre by 0.1 eV, or by 0.3 for an early metal's d and 0.7 for a metal's p."}, "notes": ["Our DFT code projects the states on free atoms' orbitals, made orthogonal by Löwdin's method, and our own script averages over energy, so counts and shares are approximate.", "A shell's centre is the mean energy of the middle 80% of its filled states, over all its element's atoms, and its marks are the means around their 10% and 90% points. Its count includes its share of the bonds, so a formally empty shell has one too.", "Energies are from the valence-band top, and states are counted down to −12 eV. A shell may have gaps between its marks, so its centre is a mean and needn't be a level. Weight in a distant band can pull a mark far out, and the centre too.", "The shares of the highest filled and the lowest empty state are means over any states that are degenerate with them. Those within 0.3 eV can differ, since a flatter band nearby can outweigh that state.", "The rest of the states lies in shells that aren't named, such as most elements' outer s, or in no orbital, as between the atoms.", "The remaining notes are on the crystal's structure and ground state.", "In a crystal of molecules, the gap in r²SCAN+rVV10 was typically 35 to 45% narrower than by G₀W₀ in our tests."], "caution": "Some of these results are doubtful; see the notes after them.", "structure": {"cell": {"a": 6.951, "b": 4.792, "c": 16.267, "beta": 110.62}, "sites": [["C", "4e", 0.0083, 0.087, 0.0369], ["C", "4e", 0.0399, 0.67, 0.835], ["C", "4e", 0.1266, 0.0765, 0.6476], ["C", "4e", 0.1547, 0.2137, 0.5757], ["C", "4e", 0.4125, 0.6887, 0.1626], ["C", "4e", 0.4394, 0.5579, 0.0954], ["H", "4e", 0.097, 0.6012, 0.7847], ["H", "4e", 0.4371, 0.1079, 0.4276], ["H", "4e", 0.5127, 0.646, 0.6982], ["O", "4e", 0.2555, 0.6313, 0.1939], ["O", "4e", 0.3127, 0.1514, 0.5472], ["S", "4e", 0.1652, 0.5731, 0.4076]], "relaxed_in": "r²SCAN+rVV10", "starting_structure": "a measured one from the Crystallography Open Database"}, "values": {"filled_shells": {"C 2p": {"electrons_per_atom": 2.5, "centre_eV": -5.75, "lower_mark_eV": -10.2, "upper_mark_eV": -1.0}, "H 1s": {"electrons_per_atom": 0.6, "centre_eV": -7.24, "lower_mark_eV": -10.5, "upper_mark_eV": -5.1}, "O 2p": {"electrons_per_atom": 4.1, "centre_eV": -6.09, "lower_mark_eV": -10.0, "upper_mark_eV": -1.8}, "S 3p": {"electrons_per_atom": 3.7, "centre_eV": -4.13, "lower_mark_eV": -7.6, "upper_mark_eV": -1.1}}, "shares_within_0.3_eV_of_the_valence_band_top_percent": {"C 2p": 54, "O 2p": 32, "S 3p": 12, "the rest": 2}, "shares_within_0.3_eV_of_the_conduction_band_bottom_percent": {"C 2p": 74, "S 3p": 14, "O 2p": 6, "the rest": 5}, "shares_of_the_highest_filled_state_percent": {"C 2p": 57, "O 2p": 32, "S 3p": 9, "the rest": 2}, "shares_of_the_lowest_empty_state_percent": {"C 2p": 75, "S 3p": 13, "O 2p": 6, "the rest": 6}}, "ground_state": {"method": "r²SCAN+rVV10", "program": "our DFT code", "energy_above_hull_meV_per_atom": 411, "magnetic_order": "none"}, "notes_on_the_results": {"notes": ["What a shell has below the lowest energy that is counted, as in the 2s bands of N, O and F, is left out, so its count can be short. That limit may run through a band here, so the marks and centres of C 2p and H 1s may depend on it.", "The remaining notes are on the crystal's structure and ground state.", "Its volume ends 6% smaller than in the measured structure from which it began. The calculation leaves out thermal and zero-point expansion."]}, "run_times": {"this_property": ["Our DFT code, r²SCAN+rVV10 single point with density of states (48 atoms, 72 k-points, 384-point k-mesh for the density of states): 96 s on 16 vCPUs (AMD EPYC)."]}}